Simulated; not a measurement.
{"formula": "Rb3PuSb2Te6", "space_group": "C2/m", "property": "refractive index and optical absorption", "method": {"name": "r²SCAN+rVV10 by independent particles, moved to HSE06's gap, without excitons, local fields, phonons or spin–orbit coupling", "program": "dft", "known_error": "We have no test on magnets, and in our tests on 54 other crystals with direct gaps over 1.2 eV, it missed the refractive index measured below the gap by 3% on average."}, "notes": ["Spin–orbit coupling, which is left out, splits a partly filled f shell, and may change the gap and this spectrum markedly.", "The onsets share the error of HSE06's gap. We have no test on such magnets, and in our tests on four magnetic dioxides of actinides HSE06 missed the measured gap by 0.3 eV on average.", "The remaining notes are on the crystal's structure and ground state.", "A partly filled 5f shell has several states in r²SCAN, and a calculation can end in one that is up to 0.1 eV per atom above the lowest, with another gap and another ranking of the magnetic orders.", "With moments on an open 5f shell, the gap in r²SCAN+rVV10 was typically one to two thirds of HSE06's in our tests, both without spin–orbit coupling, which may narrow them.", "r²SCAN+rVV10 can choose the wrong magnetic order, or give one to a crystal that really has none."], "caution": "Some of these results are doubtful; see the notes after them.", "values": {"refractive_index_at_long_wavelengths": 2.89, "electronic_permittivity": 8.37, "refractive_index_at_589_nm": 3.38, "refractive_index_at_589_nm_by_polarisation": {"perpendicular to the ab plane": 2.93, "along b": 3.54, "along a": 3.63}, "birefringence_at_long_wavelengths": 0.353, "birefringence_at_589_nm": 0.695, "abbe_number": null, "onset_of_direct_absorption_at_1_per_μm_eV": 2.14, "onset_above_band_gap_eV": 0.23, "onset_of_direct_absorption_at_10_per_μm_eV": 2.71, "direct_absorption_at_589_nm_per_μm": 0.69, "efficiency_of_an_ideal_solar_cell_0.5_μm_thick_by_direct_absorption_percent": 18.3}, "structure": {"cell": {"a": 7.857, "b": 13.613, "c": 8.827, "beta": 107.39}, "sites": [["Rb", "2a", 0, 0, 0], ["Rb", "4g", 0, 0.3344, 0], ["Pu", "2d", 0, 0.5, 0.5], ["Sb", "4h", 0, 0.1672, 0.5], ["Te", "4i", 0.2273, 0, 0.7017], ["Te", "8j", 0.2368, 0.3305, 0.7003]], "relaxed_in": "r²SCAN+rVV10", "starting_structure": "a calculated one from the Alexandria database"}, "ground_state": {"method": "r²SCAN+rVV10", "program": "dft", "energy_above_hull_meV_per_atom": 3, "magnetic_order": "antiferromagnetic", "kind_of_order_is_decided_in_this_method": false}, "notes_on_the_results": {"notes": ["Every transition is moved up by 0.95 eV, which makes the least direct gap 1.90 eV, as in HSE06. That is also its band gap.", "The transition across r²SCAN+rVV10's least direct gap is forbidden or nearly so: its Kane energy 2|p|²/m is under 0.01 eV. The first transition at that point whose mean Kane energy is 1 eV or more lies 0.75 eV higher.", "Some polarisation reaches 1 per μm at 2.02 eV, and at 2.73 eV all of them do, a spread of 0.71 eV. The first polarisation lies along b and the last nearly perpendicular to the ab plane, 90° apart. In between, the strongest absorption falls back to 1.1 per μm, at 2.11 eV.", "Up to 9 eV, the mean ε₂, smoothed by 0.1 eV, has peaks of 20 at 4.0 eV and 5.1 at 7.1 eV.", "Light of 589 nm lies above the direct gap, so the index there is the real part of a complex one, which we haven't tested and which can change fast with the wavelength. The mean index rises by 0.5062 from 656 to 486 nm, for an Abbe number of 4.7, which doesn't count, since the crystal absorbs at or near those wavelengths.", "Sunlight (AM1.5G) offers 16.9 mA/cm² above the band gap of 1.90 eV, of which a film 500 nm thick on a mirror, with no reflection at its front, absorbs 12.5. With only the radiative loss of a perfect absorber with that gap, a film's efficiency would be 18.3%. That is as uncertain as the absorption near the edge.", "The shift exceeds the gap that it corrects, so the strength of the absorption near the edge is uncertain. Where that absorption is strong, the index is uncertain too, even at long wavelengths. In a magnet one shift for all transitions is crude, and those within an ion's own shell, which colour many such crystals, are missing. With Pu, spin–orbit coupling could lower the edge by anything from almost nothing to about 1.2 eV, and no value from this spectrum is corrected for that. If p, d or f levels of Pu, Sb and Te form a band edge, spin–orbit coupling mixes them, which can brighten a weak or forbidden transition, though not one that parity forbids, and can shrink the spread between polarisations. r²SCAN+rVV10 misplaces the f levels of Pu, so the transitions from or to them are unreliable.", "The remaining notes are on the crystal's structure and ground state.", "The ground state's moments on plutonium are the spins alone, without the orbital moments that spin–orbit coupling brings. The real moments on plutonium, and their order, may be quite different, or they may vanish.", "The magnetic order is undecided, since the lowest states are too close to rank with confidence.", "The gap depends on the order: in r²SCAN+rVV10 and on the same k-points, another state, with a net moment of 5.0 μB per formula unit, has a gap that is 0.06 eV narrower."]}, "run_times": {"this_property": ["HSE06 single point with band energies, 2 runs (24 atoms, 8 k-points, bands at 7 k-points, spin-polarised): 39 to 40 min each on 32 vCPUs (Intel Xeon).", "PBEsol+U single point, 2 runs (24 atoms, 4 k-points, spin-polarised): 93 s to 2.0 min each on 4 vCPUs (Intel Xeon).", "PBEsol+U single point (24 atoms, 4 k-points, spin-polarised): 3.0 min on 16 vCPUs (Intel Xeon).", "PBEsol+U search for the lowest filling of the orbitals (24 atoms, 4 k-points, spin-polarised, light settings): 4.4 min on 16 vCPUs (Intel Xeon).", "r²SCAN+rVV10 single point with independent-particle optics, with its SCF unconverged, 2 runs (24 atoms, 96 k-points, spin-polarised): 16 min (175 empty bands) and 25 min (1 k-point for the optics, 65 empty bands) on 16 vCPUs.", "r²SCAN+rVV10 single point with independent-particle optics, 2 runs (24 atoms, 96 k-points, spin-polarised): 33 min (1 k-point for the optics, 65 empty bands) and 93 min (175 empty bands, k·p interpolation between the k-points) on 32 vCPUs (Intel Xeon).", "Together these used 122 vCPU-hours."]}}